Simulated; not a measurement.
{"formula": "Mg4Ag3Ga5", "space_group": "P-1", "property": "plasma frequency and Fermi velocity", "method": {"name": "r²SCAN", "program": "The DFT code and BoltzTraP2 26.3.1", "known_error": "In our tests on 28 metals, its plasma frequencies missed the measured ones by 13% in the median and were mostly too high, most of all in the magnets Fe and FeSn, at 1.7 and 2.6 times the measured."}, "notes": ["BoltzTraP2 interpolated the bands from 3938 irreducible k-points. The sums over the Fermi surface are at 300 K, without spin–orbit coupling. The plasma frequency is Drude's, unscreened. All electrons are taken to have one mean free path λ, which isn't calculated. Correlations that make electrons heavier are left out."], "structure": {"cell": {"a": 5.491, "b": 6.351, "c": 6.613, "alpha": 101.57, "beta": 98.3, "gamma": 92.9}, "sites": [["Mg", "2i", 0.2049, 0.2213, 0.7114], ["Mg", "2i", 0.3336, 0.3652, 0.2739], ["Ag", "1a", 0, 0, 0], ["Ag", "2i", 0.3175, 0.889, 0.3499], ["Ga", "1d", 0.5, 0, 0], ["Ga", "2i", 0.1506, 0.6819, 0.6121], ["Ga", "2i", 0.2156, 0.6252, 0.9863]], "relaxed_in": "r²SCAN", "starting_structure": "a calculated one from the Alexandria database"}, "values": {"plasma_frequency_eV": 5.6, "rms_fermi_velocity_1e5_m_per_s": 8.95, "resistivity_times_mean_free_path_1e-16_ohm_m2": 14.8, "lowest_plasma_frequency_eV": 4.66, "highest_plasma_frequency_eV": 6.45, "resistivity_times_mean_free_path_along_best_axis_1e-16_ohm_m2": 11.7, "resistivity_times_mean_free_path_along_worst_axis_1e-16_ohm_m2": 19.9}, "ground_state": {"method": "r²SCAN", "program": "dft", "energy_above_hull_meV_per_atom": 75, "magnetic_order": "none"}, "notes_on_the_results": {"notes": ["The plasma frequency is 6.45 eV at 7° from [110], 5.55 at 9° from [1−1−1] and 4.66 at 18° from [101], with a root mean square of 5.60. On their own k-mesh, these sums have 0.28 states per eV and atom at the Fermi level.", "The resistivity times λ is 11.7 × 10⁻¹⁶ Ω m² at 6° from [110], 15.0 at 5° from [1−1−1] and 19.9 at 19° from [101], with a harmonic mean of 14.8."]}, "run_times": {"this_property": ["r²SCAN single point with band energies, 9 runs (12 atoms, 210 k-points): from 20 s (bands at 320 k-points) to 46 s (bands at 1,276 k-points) on 16 vCPUs (AMD EPYC), summing to 4.9 min.", "BoltzTraP2, band interpolation and Boltzmann transport, 3 runs (12 atoms, 6 bands): from 7 s (176 irreducible k-points) to 12 s (1,276 irreducible k-points) on 4 vCPUs (AMD EPYC), summing to 27 s.", "BoltzTraP2, band interpolation and Boltzmann transport (12 atoms, 6 bands, 3,938 irreducible k-points): 33 s on 32 vCPUs (AMD EPYC).", "Together these used 98 vCPU-minutes."]}}